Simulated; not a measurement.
{"material": "amorphous SiO₂/largely crystalline HfO₂ with an oxide layer of 50% Ce and 50% Zr", "family": "dipole layers between amorphous silica and largely crystalline hafnia", "design": {"dopant": "Ce", "codopant": "Zr", "share": 50}, "added_cations_1e14_per_cm2": {"Ce": 3.63, "Zr": 3.63}, "method": "Learned potentials made this structure. NEP89 quenched the two films, and PET-MAD relaxed them, and then, with every mass set to 25 u, melted the middle of the stack at 5000 K, held it at 3200 K for 4.5 ps, cooled it to 1400 K in 9 ps and then to 100 K, and relaxed it. r²SCAN at 500 eV (PAW, Γ point, dipole correction) then relaxed it for up to 12 steps, towards 0.12 eV/Å. Atoms tagged 0 stayed where the potentials put them, and those tagged 2 moved as one body. The undoped stacks' and crystalline oxides' values were calculated beforehand in the DFT code, with the same PAW files. A threshold shift is the vacuum step of a blank, which is the same stack with a layer of HfO₂, less this stack's.", "check_against_measurements": "This method missed its check: for six elements, differences between mean shifts were 0.32 V off, where 0.25 was allowed and predicting no change gives 0.44. That supports a large change's direction, and not its size. The other quantities are unchecked. No measured shift was compared for Ce. No measured shift was compared for Zr.", "limits": "There is no silicon channel, gate metal or fixed charge, and the layer was put at the interface by hand. The potentials have no explicit long-range electrostatics. PET-MAD's energies favour large dipoles more than r²SCAN's do, so it probably exaggerates differences between layers. The slab's free faces can set its gap. The melt's height is fixed by an assumed volume for each oxide, which the added thickness mostly repeats.", "note": "This is one small glass. Its step scatters from glass to glass by 0.6 to 1.2 V, depending on the layer, so only the mean of many is a prediction. A state's shares are as the DFT code divides it among the atoms, and another division would give other shares.", "zero_of_the_shifts": "The blank only adds HfO₂ to HfO₂, which should shift nothing, yet its vacuum step lies 0.26 ± 0.05 V from that of the stack with no layer, for an unknown cause. So the zero of these shifts is unsure by about that much, and those from the blank were mostly more negative than the measured ones.", "threshold_shift_of_all_cells_V": {"mean": -0.404, "standard_error": 0.06, "cells": 124, "mean_from_the_stack_with_no_layer": -0.144}, "r2SCAN": {"vacuum_step_hafnia_less_silica_eV": -1.801, "slab_gap_eV": 1.113, "highest_filled_state_shares": {"O": 0.94, "Si": 0.02, "Hf": 0.02, "Zr": 0.01, "Ce": 0.01}, "lowest_empty_state_shares": {"O": 0.05, "Si": 0.0, "Hf": 0.0, "Zr": 0.0, "Ce": 0.95}, "threshold_shift_V": 0.257, "largest_force_left_eV_per_angstrom": 0.238, "dopants": {"Ce": {"effective_coordination_number": 4.32, "oxygen_bond_angstrom": 2.187, "share_of_its_oxygens_on_Si": 0.83, "share_of_its_oxygens_on_Hf": 0.11}, "Zr": {"effective_coordination_number": 5.18, "oxygen_bond_angstrom": 2.076, "share_of_its_oxygens_on_Si": 0.63, "share_of_its_oxygens_on_Hf": 0.32}}, "Si_O_Si_bridges": 37, "oxygens_on_one_Si": 23, "O_O_bonds": 0}, "structure_from_the_learned_potentials": {"cell_angstrom": [10.5, 10.5, 29.0], "elements": "O Si Si Si O O O Si O O O O O O O Si O O Si Si O O Si O O Si O O Si O Si O Si O Si O O O Si O O O O O Si Si O O O Si O O O O Si O O Si O O O O O Si O Si O Si Si Si O O O O O Hf O Hf O O Hf Hf Hf Hf Hf O O O Hf O O O O Hf O Hf O O O O O O O O O O O O O Hf O Hf Hf O Hf Hf O O O O Hf Hf O O O Hf O O Hf O Hf Hf Hf O O O Hf O O O O Hf O O O O Zr O O O O Ce O O O O Zr O O Ce O Ce Zr O Zr O O Ce", "tags": "111010100110101011000100100011101000011111101111011010101000010100111010111121111111212121222221221212221222122122211111211122211122221122122121111111111111111111111111", "positions_angstrom": [[8.537, 8.866, 14.518], [7.157, 8.498, 10.225], [10.468, 3.213, 15.877], [6.634, 8.382, 7.297], [5.741, 8.147, 10.984], [3.826, 2.789, 8.612], [7.387, 0.464, 17.298], [9.465, 2.589, 8.065], [0.504, 2.255, 7.601], [0.404, 3.286, 11.795], [10.428, 7.726, 10.866], [0.215, 10.23, 7.558], [4.233, 8.078, 13.264], [9.564, 5.928, 5.877], [8.035, 9.408, 11.249], [0.152, 10.073, 5.923], [1.675, 4.008, 9.666], [6.299, 2.872, 10.666], [8.408, 1.641, 5.628], [4.251, 2.934, 7.072], [5.741, 6.997, 7.299], [3.051, 0.364, 18.085], [5.97, 5.375, 7.22], [7.142, 5.053, 6.156], [5.041, 5.608, 13.495], [5.689, 0.572, 5.89], [8.088, 7.968, 6.754], [10.138, 7.206, 8.188], [3.204, 3.496, 9.922], [1.232, 2.357, 16.491], [5.916, 4.385, 10.175], [8.391, 1.663, 7.263], [6.565, 5.435, 12.9], [6.766, 9.087, 8.739], [2.854, 0.858, 5.936], [1.548, 0.157, 5.264], [4.211, 0.313, 5.22], [1.229, 0.772, 9.774], [9.685, 6.849, 9.722], [3.211, 2.374, 11.08], [6.581, 5.355, 11.294], [2.02, 9.122, 15.325], [4.29, 4.658, 10.262], [4.683, 4.481, 6.773], [1.008, 6.102, 14.957], [4.118, 6.732, 14.21], [0.498, 5.372, 13.455], [9.634, 2.722, 9.678], [3.076, 2.492, 6.011], [6.519, 0.477, 15.943], [9.951, 5.293, 10.136], [6.43, 4.784, 8.656], [8.083, 7.174, 9.895], [9.149, 4.119, 7.668], [0.743, 3.803, 13.297], [2.651, 0.53, 7.546], [10.323, 2.861, 14.267], [9.586, 7.378, 6.654], [9.504, 0.503, 5.229], [8.792, 3.213, 5.229], [6.974, 1.133, 5.039], [7.086, 3.993, 13.519], [6.045, 9.573, 6.384], [4.79, 8.99, 12.005], [5.433, 1.809, 6.927], [8.686, 4.574, 6.174], [5.634, 10.267, 12.559], [1.251, 10.366, 14.529], [0.166, 3.86, 10.291], [1.196, 0.878, 8.18], [0.708, 10.019, 13.019], [10.424, 8.464, 5.757], [6.607, 2.827, 18.196], [1.535, 2.817, 20.297], [1.145, 6.985, 16.497], [8.225, 6.797, 18.624], [10.176, 1.408, 22.145], [3.127, 4.256, 19.865], [4.85, 8.089, 20.339], [7.266, 5.588, 15.746], [4.798, 1.739, 18.399], [10.117, 4.404, 19.926], [10.196, 9.654, 19.79], [6.698, 9.443, 19.861], [6.676, 5.187, 23.534], [1.414, 5.371, 20.071], [4.927, 9.139, 23.898], [4.933, 2.781, 20.254], [4.927, 7.771, 22.428], [3.218, 2.938, 18.296], [3.172, 3.937, 21.948], [6.676, 6.655, 22.139], [10.179, 3.936, 21.951], [10.175, 5.186, 23.537], [3.174, 1.408, 22.143], [8.574, 1.799, 18.382], [4.923, 3.89, 23.899], [1.428, 9.136, 23.9], [0.044, 8.506, 18.212], [10.175, 6.656, 22.144], [1.456, 0.161, 20.051], [1.428, 3.889, 23.911], [1.425, 1.079, 23.961], [8.426, 1.082, 23.959], [2.536, 0.843, 14.306], [8.422, 6.334, 23.958], [6.683, 3.935, 21.951], [4.927, 1.08, 23.953], [3.187, 5.723, 18.342], [4.926, 2.521, 22.427], [6.683, 9.184, 21.945], [1.407, 1.737, 18.501], [1.425, 7.771, 22.425], [1.425, 6.332, 23.958], [8.426, 7.773, 22.426], [1.402, 6.826, 18.515], [10.054, 5.92, 18.493], [8.296, 0.146, 19.802], [8.902, 2.954, 16.445], [1.554, 8.09, 20.224], [10.176, 10.433, 23.531], [3.129, 9.52, 19.793], [4.899, 5.334, 20.21], [4.731, 2.264, 13.355], [3.178, 6.656, 22.143], [6.678, 10.436, 23.53], [10.178, 9.185, 21.944], [8.347, 2.806, 20.23], [6.626, 4.142, 19.844], [8.454, 8.096, 20.201], [1.425, 2.524, 22.434], [8.428, 2.525, 22.432], [3.175, 10.432, 23.53], [8.431, 3.89, 23.909], [5.062, 0.119, 19.629], [10.499, 0.002, 15.523], [3.175, 5.185, 23.535], [6.679, 1.407, 22.14], [6.097, 9.462, 15.53], [4.928, 6.333, 23.961], [8.429, 9.139, 23.901], [4.888, 6.761, 18.767], [3.175, 9.184, 21.943], [6.56, 5.623, 18.351], [3.472, 9.579, 11.27], [5.011, 3.598, 15.853], [3.557, 2.619, 14.86], [8.5, 7.646, 16.768], [10.25, 3.076, 18.507], [0.091, 7.436, 14.455], [3.364, 8.251, 18.175], [6.47, 1.708, 12.493], [4.869, 7.247, 15.605], [7.418, 6.776, 13.328], [2.638, 6.242, 14.551], [7.026, 1.522, 14.823], [6.981, 3.699, 15.595], [2.29, 3.536, 13.709], [8.291, 5.336, 20.15], [2.186, 0.67, 11.64], [6.47, 8.162, 18.354], [9.419, 8.314, 12.647], [7.105, 7.553, 15.267], [0.469, 4.774, 15.87], [10.21, 8.572, 16.119], [10.212, 0.587, 18.285], [4.957, 0.98, 16.404], [3.864, 9.342, 16.236]]}, "structure_after_r2SCAN": {"cell_angstrom": [10.5, 10.5, 29.0], "elements": "O Si Si Si O O O Si O O O O O O O Si O O Si Si O O Si O O Si O O Si O Si O Si O Si O O O Si O O O O O Si Si O O O Si O O O O Si O O Si O O O O O Si O Si O Si Si Si O O O O O Hf O Hf O O Hf Hf Hf Hf Hf O O O Hf O O O O Hf O Hf O O O O O O O O O O O O O Hf O Hf Hf O Hf Hf O O O O Hf Hf O O O Hf O O Hf O Hf Hf Hf O O O Hf O O O O Hf O O O O Zr O O O O Ce O O O O Zr O O Ce O Ce Zr O Zr O O Ce", "tags": "111010100110101011000100100011101000011111101111011010101000010100111010111121111111212121222221221212221222122122211111211122211122221122122121111111111111111111111111", "positions_angstrom": [[8.595, 9.074, 14.368], [7.181, 8.59, 10.236], [10.51, 3.552, 15.765], [6.634, 8.382, 7.297], [5.786, 8.246, 11.032], [3.826, 2.789, 8.612], [7.52, 0.757, 17.31], [9.465, 2.589, 8.065], [0.504, 2.255, 7.601], [0.454, 3.454, 11.744], [10.535, 7.833, 10.791], [0.215, 10.23, 7.558], [4.229, 8.276, 13.27], [9.564, 5.928, 5.877], [8.018, 9.586, 11.204], [0.152, 10.073, 5.923], [1.666, 4.053, 9.567], [6.221, 2.996, 10.7], [8.408, 1.641, 5.628], [4.251, 2.934, 7.072], [5.741, 6.997, 7.299], [3.118, 0.987, 17.898], [5.97, 5.375, 7.22], [7.142, 5.053, 6.156], [5.081, 5.806, 13.522], [5.689, 0.572, 5.89], [8.088, 7.968, 6.754], [10.138, 7.206, 8.188], [3.194, 3.577, 9.87], [1.371, 2.754, 16.288], [5.868, 4.495, 10.166], [8.391, 1.663, 7.263], [6.585, 5.582, 12.876], [6.766, 9.087, 8.739], [2.854, 0.858, 5.936], [1.548, 0.157, 5.264], [4.211, 0.313, 5.22], [1.264, 0.832, 9.777], [9.724, 6.914, 9.726], [3.233, 2.524, 11.097], [6.508, 5.487, 11.273], [1.978, 9.423, 15.264], [4.246, 4.777, 10.174], [4.683, 4.481, 6.773], [1.042, 6.388, 14.858], [4.161, 6.933, 14.221], [0.579, 5.635, 13.342], [9.64, 2.761, 9.678], [3.076, 2.492, 6.011], [6.672, 0.662, 15.936], [9.946, 5.36, 10.13], [6.43, 4.784, 8.656], [8.143, 7.277, 10.008], [9.149, 4.119, 7.668], [0.806, 4.063, 13.189], [2.651, 0.53, 7.546], [10.381, 3.156, 14.176], [9.586, 7.378, 6.654], [9.504, 0.503, 5.229], [8.792, 3.213, 5.229], [6.974, 1.133, 5.039], [7.076, 4.134, 13.487], [6.045, 9.573, 6.384], [4.696, 9.072, 11.897], [5.433, 1.809, 6.927], [8.686, 4.574, 6.174], [5.24, 10.532, 12.381], [1.247, 10.684, 14.458], [0.173, 3.93, 10.228], [1.196, 0.878, 8.18], [0.785, 10.319, 12.937], [10.424, 8.464, 5.757], [6.8, 3.33, 17.997], [1.575, 3.432, 20.147], [1.173, 7.335, 16.378], [8.386, 7.346, 18.552], [10.286, 2.036, 21.97], [3.246, 4.862, 19.703], [4.955, 8.711, 20.144], [7.15, 5.746, 15.616], [4.848, 2.395, 18.094], [10.247, 4.903, 19.743], [10.326, 10.175, 19.633], [6.818, 10.072, 19.642], [6.786, 5.815, 23.358], [1.526, 5.955, 19.933], [5.037, 9.767, 23.723], [5.036, 3.39, 20.006], [5.038, 8.399, 22.252], [3.216, 3.541, 18.161], [3.282, 4.565, 21.772], [6.786, 7.283, 21.964], [10.289, 4.564, 21.775], [10.286, 5.814, 23.361], [3.284, 2.036, 21.967], [8.692, 2.266, 18.293], [5.033, 4.518, 23.723], [1.539, 9.764, 23.724], [-0.042, 8.935, 18.046], [10.285, 7.284, 21.968], [1.589, 0.744, 19.915], [1.538, 4.517, 23.735], [1.535, 1.707, 23.785], [8.536, 1.71, 23.784], [2.609, 1.081, 14.335], [8.532, 6.962, 23.782], [6.793, 4.563, 21.775], [5.037, 1.708, 23.777], [3.303, 6.325, 18.203], [5.036, 3.149, 22.251], [6.793, 9.812, 21.769], [1.508, 2.26, 18.412], [1.535, 8.399, 22.249], [1.535, 6.96, 23.782], [8.537, 8.401, 22.25], [1.482, 7.348, 18.389], [10.175, 6.395, 18.364], [8.462, 0.731, 19.752], [8.957, 3.243, 16.296], [1.643, 8.711, 20.002], [10.286, 11.061, 23.355], [3.294, 10.146, 19.589], [5.028, 5.933, 20.052], [4.749, 2.524, 13.593], [3.288, 7.284, 21.968], [6.788, 11.064, 23.354], [10.288, 9.813, 21.768], [8.487, 3.392, 20.063], [6.752, 4.71, 19.662], [8.587, 8.698, 20.074], [1.535, 3.152, 22.259], [8.538, 3.153, 22.256], [3.285, 11.06, 23.354], [8.541, 4.518, 23.733], [5.183, 0.722, 19.378], [10.468, 0.332, 15.403], [3.285, 5.813, 23.359], [6.79, 2.035, 21.964], [6.269, 9.67, 15.432], [5.038, 6.961, 23.785], [8.539, 9.767, 23.725], [5.034, 7.337, 18.607], [3.285, 9.812, 21.767], [6.696, 6.172, 18.204], [3.342, 9.381, 11.062], [4.974, 3.602, 16.135], [3.387, 2.908, 14.963], [8.573, 7.783, 16.55], [10.352, 3.588, 18.274], [0.182, 7.721, 14.297], [3.51, 8.855, 17.954], [6.352, 1.913, 12.54], [4.912, 7.526, 15.582], [7.488, 6.91, 13.236], [2.694, 6.43, 14.562], [7.117, 1.719, 14.803], [6.987, 3.865, 15.615], [2.352, 3.815, 13.63], [8.414, 5.899, 20.02], [2.384, 0.69, 11.549], [6.651, 8.687, 18.226], [9.496, 8.52, 12.506], [7.162, 7.732, 15.132], [0.427, 5.126, 15.78], [10.216, 8.867, 15.949], [10.344, 1.081, 18.142], [5.115, 1.081, 16.392], [3.932, 9.697, 15.967]]}, "run_times": ["melt and quench of 2 cells with the learned potential PET-MAD, 64 runs (168 atoms): 3,961 to 6,236 s each on 4 vCPUs (AMD EPYC, Intel Xeon).", "r²SCAN relaxation, 126 runs (168 atoms): 419 to 7,261 s each on 16 vCPUs (AMD EPYC, Intel Xeon).", "HSE06 single point, 4 runs (168 atoms): 572 to 2,660 s each on 16 vCPUs (AMD EPYC, Intel Xeon).", "r²SCAN relaxation, with no result as it passed its time limit: 21,604 s on 16 vCPUs (AMD EPYC)."]}